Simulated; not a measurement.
{"formula": "LaTiSi2O7", "space_group": "C2", "property": "magnetic ordering temperature, exchange couplings and magnons", "method": {"name": "r²SCAN+U (U = 1.4 eV on Ti) fit to collinear orders' energies, with a classical Monte Carlo", "program": "The DFT code and UppASD 6.0.2", "known_error": "On oxides and fluorides with a U it was mostly too low, and came within a quarter of the measured ordering temperature for 7 of 9 in our first test but only 1 of 11 in a second, where it gave 0.1 to 2 times the measured one, and it was far too high for a ferromagnetic iodide."}, "notes": ["These values belong to the calculated collinear order, which may well not be the real one, and another order would have others.", "The couplings are from the energies of collinear orders, with the relaxed crystal held. 10 runs were made, in cells of up to 22 atoms. The k-meshes have 32 to 45 points.", "They are fitted to E = −Σ J e·e over pairs of unit vectors, so a positive J favours parallel spins. There are 5 couplings, out to 7.7 Å, which take in those of longer bonds. The fit has no separate term for one bond within that reach, at 7.57 Å, so its coupling is either missing or taken in by others. They have as many terms as there are energies, so nothing tests the fit.", "The Curie–Weiss temperature is much rougher than an ordering temperature, and can have the wrong sign where couplings compete.", "A coupling's neighbours are the number of such pairs that an atom of its first site has, on average.", "With the same couplings, quantum spins S would have mean-field and Curie–Weiss temperatures (S + 1)/S times as large as these classical ones.", "With a U the couplings and magnons may still be too strong. Classical spins order too low, which can hide that in the temperature.", "The remaining notes are on the crystal's structure and ground state.", "r²SCAN+U can choose the wrong magnetic order, or give one to a crystal that really has none.", "A U can give moments to a compound with one d electron that really has none, as it does the metal SrVO₃, and VO₂, whose ions really pair."], "caution": "The crystal's structure or ground state is in some doubt; see the notes after the results.", "structure": {"cell": {"a": 6.865, "b": 8.676, "c": 4.66, "beta": 98.86}, "sites": [["La", "2a", 0, 0, 0], ["Ti", "2a", 0, 0.6053, 0], ["Si", "4c", 0.216, 0.2818, 0.422], ["O", "2b", 0, 0.2181, 0.5], ["O", "4c", 0.132, 0.7882, 0.2785], ["O", "4c", 0.1925, 0.4411, 0.2395], ["O", "4c", 0.2205, 0.6421, 0.7819]], "relaxed_in": "r²SCAN+U (U = 1.4 eV on Ti)", "starting_structure": "a calculated one from the Alexandria database"}, "values": {"curie_temperature_K": 1.5, "mean_field_temperature_K": 2.1, "curie_weiss_temperature_K": 2.1, "model_keeps_the_order": true, "magnon_bandwidth_meV": 1.7, "spin_wave_stiffness_meV_Å2": 5.1, "exchange_stiffness_pJ_per_m": 0.02, "mean_spins_with_what_they_induce_μB": {"Ti": 1.0}, "chief_couplings": [{"pair": "Ti–Ti", "distance_Å": 4.66, "neighbours": 2, "J_meV": 0.07}, {"pair": "Ti–Ti", "distance_Å": 5.53, "neighbours": 4, "J_meV": 0.08}, {"pair": "Ti–Ti", "distance_Å": 6.86, "neighbours": 2, "J_meV": 0.0}, {"pair": "Ti–Ti", "distance_Å": 6.88, "neighbours": 4, "J_meV": 0.03}, {"pair": "Ti–Ti", "distance_Å": 7.68, "neighbours": 2, "J_meV": -0.01}]}, "ground_state": {"method": "r²SCAN+U", "program": "dft", "energy_above_hull_meV_per_atom": 28, "magnetic_order": "ferromagnetic", "kind_of_order_is_decided_in_this_method": false}, "notes_on_the_results": {"notes": ["All of one atom's couplings add up to: Ti +0.53 meV.", "In the model this order is stable against every small turn, so no spiral, canting or other order lies lower.", "The magnons are from linear spin-wave theory without anisotropy. Their stiffness is the geometric mean of three principal values that run from 3.6 to 7.7 meV Å².", "The remaining notes are on the crystal's structure and ground state.", "The magnetic order is undecided, since the lowest states are too close to rank with confidence."]}, "run_times": {"this_property": ["r²SCAN+U single point, 6 runs (22 atoms, spin-polarised): from 10 s (32 k-points) to 15 s (36 k-points) on 16 vCPUs (AMD EPYC), summing to 76 s.", "r²SCAN+U single point, 4 runs (22 atoms, 36 k-points, spin-polarised): 26 to 33 s each on 4 vCPUs (AMD EPYC), summing to 1.9 min.", "UppASD, classical Heisenberg Monte Carlo temperature scan with the model's ground state and spin waves (1 spin and 7 couplings per cell, supercells of some thousands of spins): 15 s on 16 vCPUs (Intel Xeon).", "Together these used 32 vCPU-minutes."]}}